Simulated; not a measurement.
{"formula": "ScIr7", "space_group": "Fm-3m", "property": "orbital make-up of the electronic states", "method": {"name": "r²SCAN, with Löwdin's projections of the states", "program": "our DFT code", "known_error": "In our tests on 61 crystals, our DFT code and VASP agreed within 0.05 eV on a centre and 1 point on a share nine times in ten, but another choice of orbitals often changes a share by 10 to 60% of itself, and typically moves a centre by 0.1 eV, or by 0.3 for an early metal's d and 0.7 for a metal's p."}, "notes": ["Our DFT code projects the states on free atoms' orbitals, made orthogonal by Löwdin's method, and our own script averages over energy, so counts and shares are approximate.", "A shell's centre is the mean energy of the middle 80% of its filled states, over all its element's atoms, and its marks are the means around their 10% and 90% points. Its count includes its share of the bonds, so a formally empty shell has one too.", "Energies are from the Fermi level, and states are counted down to −12 eV, or −17 for Sc 3d. A shell may have gaps between its marks, so its centre is a mean and needn't be a level. Weight in a distant band can pull a mark far out, and the centre too.", "Densities of states are of both spins, and are converged to about 5%, except beside narrow peaks and in dips. Those at the Fermi level are averaged over about 0.1 eV, so beside a steep edge they take in its tail.", "The rest of the states lies in shells that aren't named, such as most elements' outer s, or in no orbital, as between the atoms. Most metals' empty p shells aren't projected on, so their neighbours' counts and shares take in part of that weight.", "The d shell of Sc is wide enough to take in part of the neighbours' states, so its weight in the filled states and at the Fermi level can be too high.", "These states are calculated without spin–orbit coupling, which would split Ir 5d."], "structure": {"cell": {"a": 7.748}, "sites": [["Sc", "4a", 0, 0, 0], ["Ir", "4b", 0.5, 0.5, 0.5], ["Ir", "24d", 0, 0.25, 0.25]], "relaxed_in": "r²SCAN", "starting_structure": "a calculated one from the Alexandria database"}, "values": {"filled_shells": {"Sc 3d": {"electrons_per_atom": 2.0, "centre_eV": -3.39, "lower_mark_eV": -6.4, "upper_mark_eV": -0.9}, "Ir 5d": {"electrons_per_atom": 7.9, "centre_eV": -3.58, "lower_mark_eV": -6.4, "upper_mark_eV": -0.9}}, "states_at_the_fermi_level_per_eV_per_atom": 0.62, "mean_states_per_eV_per_atom_in_ranges_from_the_fermi_level": {"−1.5 to 0 eV": 0.9, "−0.3 to 0 eV": 0.65, "0 to 0.3 eV": 0.75, "0 to 1.5 eV": 0.8}, "shares_at_the_fermi_level_percent": {"Ir 5d": 84, "Sc 3d": 6, "the rest": 10}, "states_at_the_fermi_level_per_eV_per_atom_of_its_element": {"Sc 3d": 0.28, "Ir 5d": 0.6}}, "ground_state": {"method": "r²SCAN", "program": "our DFT code", "energy_above_hull_meV_per_atom": 0, "magnetic_order": "none"}, "notes_on_the_results": {"notes": ["Within 1.5 eV of the Fermi level the density of states, per eV and atom and averaged over about 0.1 eV, is highest (1.22) at −1.35 eV. Within 1.5 eV of the Fermi level it is lowest (0.59) at −0.10 eV."]}, "run_times": {"this_property": ["Our DFT code, r²SCAN single point with density of states (8 atoms, 8×8×8 k-mesh, 15×15×15 k-mesh for the density of states): 27 s on 4 vCPUs (AMD EPYC)."]}}